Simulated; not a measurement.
{"molecule": "Bi(OH)2", "what": "The cross section and rate for the ionisation of dihydroxobismuth by electrons, with its polarisability, in the gas", "formula": "H2BiO2", "ligands": {"OH": "hydroxo"}, "about": "Each species is calculated as one molecule in vacuum, in its lowest form found. Molecules are chosen to fill series, and some have never been made.", "series": ["The ions of M(OH)2, in the gas", "The ions of BiX2, in the gas", "The ions of Bi(OH)ₙ, in the gas"], "method": {"structure": "The lowest form found of the neutral, a doublet, from starts that the learned potential OrbMol-v2 proposed. It was relaxed in ωB97X-D3(BJ), in PySCF.", "cross_section": "The binary-encounter-Bethe (BEB) model of Kim and Rudd (Phys. Rev. A 50, 3954), a formula with no fitted constant, on the binding and kinetic energies of Hartree–Fock orbitals from PySCF 2.15.1. Those are in def2-TZVP. The level with the largest share (93%) of the orbital that ωB97X-D3(BJ)'s ion lacks is moved to ωB97M-V's vertical ionisation energy, as is any that lies above that, and the others keep Hartree–Fock's energies, which are often too deep. The rates depend strongly on those levels, so they're rougher than the peak. It's the total over all the ions that a collision gives, but leaves out excitation followed by autoionisation. Orbitals of like energies are listed together. Atoms beyond Ne have that basis uncontracted, and SBKJC core potentials, after Huo and Kim (Chem. Phys. Lett. 319, 576). Ionisation from those cores is left out.", "on_G₀W₀'s_levels": "The same sum, on ωB97X-D3(BJ)'s orbitals in that basis, with their binding energies from PySCF's G₀W₀ (density-fitted, by analytic continuation), and with no level moved. Each estimates a band of the photoelectron spectrum, without spin–orbit coupling, though beyond about 20 eV a real band often breaks up into satellites. Levels that DFT puts deeper than 40 eV only keep DFT's energies, and are marked so. A level's make-up is Löwdin's, in the free atoms' orbitals. Each spin has levels of its own, which only roughly stand for the ion's multiplets.", "dipole_and_polarisability": "ωB97M-V without its VV10 term, in PySCF, with all electrons in x2c-TZVPPall and diffuse functions. The polarisability is the electronic part alone, from the dipole in small static fields."}, "checks_against_measurements": ["On 13 measured peak cross sections of main-group molecules (etchants, CO2 and halides of Si, Ga, Ge and Sn), BEB on Hartree–Fock's levels is off by a mean of 1.54 Å² (20.6%), and it misses the limits that were set beforehand (20% in values, 50% in their differences, and 85% of those with the right sign). Its mean signed error is -9.8%, and its largest is 3.71 Å². Its differences between related molecules are 38% off, and 10 of the 11 that are clearly not zero have the right sign. On those 13, BEB on G₀W₀'s levels is off by 22.7%, and misses the limits too. On 7 more (alcohols, oxides of nitrogen and C2H2), which are too few to judge, the two are off by 12.5% and 20.6%, or 16.1% and 19.5% with a rough value for SiMe4.", "The rates, and the cross sections away from the peak, aren't checked.", "On 240 measured photoelectron bands up to 20 eV, of 50 small closed-shell molecules with no metal (matched in order), G₀W₀ is off by a mean of 0.24 eV (1.6%) and at most 1.0 eV, which passes the limit of 3% that was set beforehand. On 58 measured first bands of closed shells, many with heavy atoms, G₀W₀ is off by a mean of 0.15 eV (1.3%) and at most 0.5 eV, which passes the limit of 3% that was set beforehand. Radicals' aren't checked.", "On 16 measured polarisabilities (of hydrides, halides, three metallocenes and OsO4), ωB97M-V is off by a mean of 0.31 Å³ (3.6%), which passes the limit of 6% that was set beforehand, as do its trends. It had no case like this one, so this counts as unchecked."], "vertical_ionisation_energy_eV": {"ωB97M-V": 7.93, "PBE0-D3(BJ)": 7.9, "r²SCAN-D4": 7.87, "B2GP-PLYP-D3(BJ)": 7.82, "CCSD(T)": 7.8}, "Hartree–Fock_orbitals_[binding_eV,kinetic_eV,electrons]": [[8.3, 16.6, 1, "moved to the ionisation energy"], [11.6, 41.7, 1], [12.2, 45.4, 1], [12.6, 60.3, 2], [13.4, 51.8, 2], [13.8, 52.0, 2], [15.8, 51.5, 1], [16.2, 52.4, 1], [17.4, 48.9, 2], [20.1, 27.2, 1], [21.3, 22.7, 1], [35.0, 71.1, 4], [558.8, 794.5, 4]], "BEB_cross_section_Å²": {"8 eV": 0.0119, "10 eV": 0.352, "12 eV": 0.669, "15 eV": 1.48, "20 eV": 3.07, "30 eV": 5.39, "50 eV": 7.28, "70 eV": 7.73, "100 eV": 7.58, "200 eV": 6.11, "500 eV": 3.65, "1000 eV": 2.23}, "its_peak": {"eV": 76, "Å²": 7.74}, "BEB_rate_coefficient_for_Maxwellian_electrons_m³_per_s": {"kT = 2 eV": {"value": 4e-16, "with_the_methods'_highest_and_lowest_ionisation_energies": [4e-16, 4.3e-16]}, "kT = 3 eV": {"value": 2.3e-15, "with_the_methods'_highest_and_lowest_ionisation_energies": [2.3e-15, 2.5e-15]}, "kT = 5 eV": {"value": 1.2e-14, "with_the_methods'_highest_and_lowest_ionisation_energies": [1.2e-14, 1.3e-14]}, "kT = 10 eV": {"value": 5.7e-14, "with_the_methods'_highest_and_lowest_ionisation_energies": [5.7e-14, 5.8e-14]}}, "on_G₀W₀'s_levels": {"G₀W₀_levels_[binding_eV,kinetic_eV,electrons,make-up]": [[7.9, 19.6, 1, "84% Bi 6p"], [10.8, 54.0, 1, "84% O 2p"], [11.1, 59.5, 3, "93% O 2p"], [12.1, 47.8, 3, "77% O 2p"], [12.3, 50.4, 1, "81% O 2p"], [14.4, 53.3, 1, "65% O 2p"], [14.7, 53.9, 1, "65% O 2p"], [16.1, 49.7, 2, "70% O 2p"], [18.8, 24.0, 1, "61% Bi 6s, 32% O 2p"], [19.6, 22.0, 1, "67% Bi 6s, 27% O 2p"], [29.9, 71.0, 4, "74% O 2s"], [522.4, 793.9, 4, "100% O 1s", "DFT's"]], "BEB_cross_section_Å²": {"8 eV": 0.0169, "10 eV": 0.334, "12 eV": 0.761, "15 eV": 1.92, "20 eV": 3.8, "30 eV": 6.36, "50 eV": 8.42, "70 eV": 8.86, "100 eV": 8.63, "200 eV": 6.91, "500 eV": 4.1, "1000 eV": 2.49}, "its_peak": {"eV": 74, "Å²": 8.87}, "BEB_rate_coefficient_for_Maxwellian_electrons_m³_per_s": {"kT = 2 eV": 4.5e-16, "kT = 3 eV": 2.8e-15, "kT = 5 eV": 1.5e-14, "kT = 10 eV": 6.8e-14}, "agreement": "Its first level, at 7.89 eV, is 1% above ωB97M-V's vertical ionisation energy without its spin–orbit shift. Its peak is 14% above that on Hartree–Fock's levels, and its rate at kT = 3 eV is 20% above theirs."}, "in_ωB97M-V": {"dipole_moment_D": 1.32, "mean_polarisability_Å³": 8.04}, "atoms_in_ωB97X-D3(BJ)_Å": "Bi 0.000 0.000 0.000; O 1.662 -0.592 1.066; H 1.430 -1.070 1.868; O -0.951 0.932 1.573; H -0.343 1.468 2.092", "run_times": ["ωB97X-D3(BJ) relaxations of a neutral species, with its vibrations, and its single points in four functionals and with spin–orbit coupling, and its ions at that structure, its Hartree–Fock orbitals and its dipole in small fields, in PySCF (5 atoms): 347 s on 4 vCPUs (AMD EPYC).", "ωB97X-D3(BJ) single points of a neutral and its cation, with the neutral's Hartree–Fock orbitals and G0W0 levels, in PySCF (5 atoms): 28 s on 4 vCPUs (AMD EPYC)."]}